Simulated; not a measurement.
{"material": "amorphous Sm₀.₆Lu₀.₄O₁.₀₉N₀.₂₇ on 4H-SiC", "family": "amorphous insulators on GaN and silicon carbide", "design": {"channel": "4H-SiC", "host": "Sm", "guest": "Lu", "share": 0.4, "nitrogen": 0.2}, "what": "one periodic stack of amorphous Sm₀.₆Lu₀.₄O₁.₀₉N₀.₂₇ and 4H-SiC(0001), with two interfaces", "formula": "Lu16Sm24C120H24N14O51Si120", "method": "Quenched from the melt with the learned potential PET-MAD, and partly relaxed in r²SCAN (our DFT code) with the channel's inner planes held. The barriers use this stack's line-up, HSE06 edges for the channel, and dielectric-dependent PBE0 edges for the vibrating glass. The channel is two mirrored halves, whose backs are capped with hydrogen and face each other across a gap.", "check_against_measurements": {"summary": "Barriers for holes were compared with 18 photoemission values from three groups, mostly of simple oxides on GaN. A change of insulator within one group's values was 0.63 eV off, against 1.03 eV for predicting no change, but among the metal oxides alone it was hardly better than predicting no change. Barriers for electrons failed the same check (1.6 eV off, no better than no change), and oxynitrides, the interface's own dipole and the other properties are unchecked.", "properties": {"barrier for holes": {"bar": "missed, with an error in a change of 0.63 eV, where 0.5 was allowed and predicting no change gives 1.03", "least_change_taken_as_resolved": "0.65 eV"}}, "failed": {"barrier for electrons": "an error in a change of 1.63 eV, against a bar of 0.50 and 1.60 for predicting no change"}}, "known_limit": "Against 12 measured cases on GaN and SiC, ten of this method's conduction edges were within about 0.8 eV, as often high as low. MgO's was about 3 eV too low, and that of an oxide of Al and Ti 1.5 eV too high. So a change in the barrier for electrons between insulators was no better than predicting none. Where our DFT code holds a lanthanide's 4f shell in the core, it uses pslibrary's PAW files with an added f projector. That projector was set by agreement with VASP, so a repeat in VASP isn't wholly independent.", "caveats": ["The learned potential treated Sm as Y. DFT has Sm with its 4f shell in the core, so the edges leave out any 4f levels.", "By our own rule, a cell is partly crystallised if its cations' strongest Bragg peak is over half a perfect crystal's. Glassy ones have 0.15 to 0.4 of it, and some lie between.", "The hybrid's gaps of these glasses can miss those of real films by about 2 eV either way. Silica's is 9.9 eV against a measured 8.9 (Afanas'ev and Stesmans, 2000), and MgO's barriers on GaN are 2.3 eV for holes and 0.1 for electrons, against a measured 1.2 and 2.8 (Supardan and colleagues, 2019)."], "quench_ps": 13.8, "partly_crystallised": false, "strongest_bragg_peak_of_the_cations": 0.223, "barriers_ev": {"electrons": -0.899, "holes": 1.415}, "r2scan_gap_at_one_k_point_ev": 1.376, "largest_force_left_ev_angstrom": 0.478, "structure_from_learned_potential": {"lattice_angstrom": [[9.228, 5.328, 0.0], [-9.228, 5.328, 0.0], [0.0, 0.0, 46.675]], "sites_fractional": [["Si", 0.9988, 0.4992, 0.5883], ["Si", 0.1619, 0.8299, 0.5881], ["Si", 0.0069, 0.9996, 0.5861], ["Si", 0.1627, 0.3293, 0.587], ["Si", 0.3355, 0.672, 0.5881], ["Si", 0.3348, 0.17, 0.5865], ["Si", 0.4972, 0.499, 0.5879], ["Si", 0.6631, 0.8319, 0.5877], ["Si", 0.4987, 0.0048, 0.5875], ["Si", 0.6718, 0.3357, 0.5906], ["Si", 0.8307, 0.6686, 0.5863], ["Si", 0.8345, 0.1609, 0.5868], ["C", 0.1665, 0.6661, 0.5747], ["C", 0.3295, 0.9991, 0.5742], ["C", 0.1684, 0.1679, 0.5727], ["C", 0.3311, 0.5013, 0.5745], ["C", 0.5, 0.8367, 0.5739], ["C", 0.5036, 0.3351, 0.5744], ["C", 0.6622, 0.6661, 0.5738], ["C", 0.8344, 0.9949, 0.5738], ["C", 0.6686, 0.1679, 0.5745], ["C", 0.834, 0.5012, 0.5742], ["C", 0.0003, 0.832, 0.5727], ["C", 0.9979, 0.3325, 0.5738], ["Si", 0.1664, 0.6664, 0.5337], ["Si", 0.3324, 0.9996, 0.5335], ["Si", 0.1671, 0.167, 0.5328], ["Si", 0.3329, 0.5004, 0.5337], ["Si", 0.5, 0.8339, 0.5334], ["Si", 0.5013, 0.3339, 0.5338], ["Si", 0.6655, 0.6665, 0.5334], ["Si", 0.8332, 0.9987, 0.5333], ["Si", 0.667, 0.1674, 0.5339], ["Si", 0.8331, 0.4996, 0.5338], ["Si", 0.0003, 0.833, 0.5329], ["Si", 0.9994, 0.3335, 0.5334], ["C", 0.1667, 0.5, 0.5198], ["C", 0.3333, 0.8333, 0.5198], ["C", 0.1667, 1.0, 0.5198], ["C", 0.3333, 0.3333, 0.5198], ["C", 0.5, 0.6667, 0.5198], ["C", 0.5, 0.1667, 0.5198], ["C", 0.6667, 0.5, 0.5198], ["C", 0.8333, 0.8333, 0.5198], ["C", 0.6667, 1.0, 0.5198], ["C", 0.8333, 0.3333, 0.5198], ["C", 0.0, 0.6667, 0.5198], ["C", 0.0, 0.1667, 0.5198], ["Si", 0.1667, 0.5, 0.4792], ["Si", 0.3333, 0.8333, 0.4792], ["Si", 0.1667, 1.0, 0.4792], ["Si", 0.3333, 0.3333, 0.4792], ["Si", 0.5, 0.6667, 0.4792], ["Si", 0.5, 0.1667, 0.4792], ["Si", 0.6667, 0.5, 0.4792], ["Si", 0.8333, 0.8333, 0.4792], ["Si", 0.6667, 1.0, 0.4792], ["Si", 0.8333, 0.3333, 0.4792], ["Si", 0.0, 0.6667, 0.4792], ["Si", 0.0, 0.1667, 0.4792], ["C", 0.1667, 0.6667, 0.4657], ["C", 0.3333, 0.0, 0.4657], ["C", 0.1667, 0.1667, 0.4657], ["C", 0.3333, 0.5, 0.4657], ["C", 0.5, 0.8333, 0.4657], ["C", 0.5, 0.3333, 0.4657], ["C", 0.6667, 0.6667, 0.4657], ["C", 0.8333, 0.0, 0.4657], ["C", 0.6667, 0.1667, 0.4657], ["C", 0.8333, 0.5, 0.4657], ["C", 0.0, 0.8333, 0.4657], ["C", 0.0, 0.3333, 0.4657], ["Si", 0.1667, 0.6667, 0.4253], ["Si", 0.3333, 0.0, 0.4253], ["Si", 0.1667, 0.1667, 0.4253], ["Si", 0.3333, 0.5, 0.4253], ["Si", 0.5, 0.8333, 0.4253], ["Si", 0.5, 0.3333, 0.4253], ["Si", 0.6667, 0.6667, 0.4253], ["Si", 0.8333, 0.0, 0.4253], ["Si", 0.6667, 0.1667, 0.4253], ["Si", 0.8333, 0.5, 0.4253], ["Si", 0.0, 0.8333, 0.4253], ["Si", 0.0, 0.3333, 0.4253], ["C", 1.0, 0.5, 0.4119], ["C", 0.1667, 0.8333, 0.4119], ["C", 0.0, 0.0, 0.4119], ["C", 0.1667, 0.3333, 0.4119], ["C", 0.3333, 0.6667, 0.4119], ["C", 0.3333, 0.1667, 0.4119], ["C", 0.5, 0.5, 0.4119], ["C", 0.6667, 0.8333, 0.4119], ["C", 0.5, 1.0, 0.4119], ["C", 0.6667, 0.3333, 0.4119], ["C", 0.8333, 0.6667, 0.4119], ["C", 0.8333, 0.1667, 0.4119], ["Si", 1.0, 0.5, 0.3713], ["Si", 0.1667, 0.8333, 0.3713], ["Si", 0.0, 0.0, 0.3713], ["Si", 0.1667, 0.3333, 0.3713], ["Si", 0.3333, 0.6667, 0.3713], ["Si", 0.3333, 0.1667, 0.3713], ["Si", 0.5, 0.5, 0.3713], ["Si", 0.6667, 0.8333, 0.3713], ["Si", 0.5, 1.0, 0.3713], ["Si", 0.6667, 0.3333, 0.3713], ["Si", 0.8333, 0.6667, 0.3713], ["Si", 0.8333, 0.1667, 0.3713], ["C", 0.1667, 0.6667, 0.3578], ["C", 0.3333, 0.0, 0.3578], ["C", 0.1667, 0.1667, 0.3578], ["C", 0.3333, 0.5, 0.3578], ["C", 0.5, 0.8333, 0.3578], ["C", 0.5, 0.3333, 0.3578], ["C", 0.6667, 0.6667, 0.3578], ["C", 0.8333, 0.0, 0.3578], ["C", 0.6667, 0.1667, 0.3578], ["C", 0.8333, 0.5, 0.3578], ["C", 0.0, 0.8333, 0.3578], ["C", 0.0, 0.3333, 0.3578], ["H", 0.1667, 0.6667, 0.3349], ["H", 0.3333, 0.0, 0.3349], ["H", 0.1667, 0.1667, 0.3349], ["H", 0.3333, 0.5, 0.3349], ["H", 0.5, 0.8333, 0.3349], ["H", 0.5, 0.3333, 0.3349], ["H", 0.6667, 0.6667, 0.3349], ["H", 0.8333, 0.0, 0.3349], ["H", 0.6667, 0.1667, 0.3349], ["H", 0.8333, 0.5, 0.3349], ["H", 0.0, 0.8333, 0.3349], ["H", 0.0, 0.3333, 0.3349], ["Si", 0.9981, 0.5053, 0.9966], ["Si", 0.175, 0.8371, 0.9994], ["Si", 0.0009, 0.0032, 0.0086], ["Si", 0.1672, 0.3398, 0.9999], ["Si", 0.3337, 0.6695, 0.0004], ["Si", 0.3277, 0.1631, 0.9973], ["Si", 0.5057, 0.5014, 0.998], ["Si", 0.666, 0.8345, 0.0007], ["Si", 0.504, 0.001, 1.0], ["Si", 0.6645, 0.3301, 0.9996], ["Si", 0.8362, 0.679, 0.9982], ["Si", 0.8421, 0.1723, 0.997], ["C", 0.1655, 0.6668, 0.0132], ["C", 0.3381, 0.004, 0.0133], ["C", 0.1678, 0.1721, 0.0136], ["C", 0.3371, 0.5025, 0.0128], ["C", 0.5005, 0.8347, 0.0142], ["C", 0.4972, 0.3307, 0.0125], ["C", 0.6677, 0.6695, 0.0135], ["C", 0.8331, 0.0025, 0.0136], ["C", 0.6724, 0.1675, 0.0128], ["C", 0.8315, 0.5044, 0.0115], ["C", 0.0061, 0.8381, 0.0139], ["C", 0.001, 0.3392, 0.0126], ["Si", 0.1662, 0.6661, 0.0535], ["Si", 0.3349, 0.0011, 0.0535], ["Si", 0.1682, 0.1686, 0.0546], ["Si", 0.3342, 0.5007, 0.0534], ["Si", 0.4995, 0.8332, 0.0542], ["Si", 0.4995, 0.3326, 0.0531], ["Si", 0.6662, 0.6662, 0.0536], ["Si", 0.8324, 0.0007, 0.0547], ["Si", 0.668, 0.1672, 0.0534], ["Si", 0.8329, 0.5006, 0.0528], ["Si", 0.0009, 0.8329, 0.0546], ["Si", 0.9998, 0.3352, 0.0531], ["C", 0.1667, 0.5, 0.0673], ["C", 0.3333, 0.8333, 0.0673], ["C", 0.1667, 1.0, 0.0673], ["C", 0.3333, 0.3333, 0.0673], ["C", 0.5, 0.6667, 0.0673], ["C", 0.5, 0.1667, 0.0673], ["C", 0.6667, 0.5, 0.0673], ["C", 0.8333, 0.8333, 0.0673], ["C", 0.6667, 1.0, 0.0673], ["C", 0.8333, 0.3333, 0.0673], ["C", 0.0, 0.6667, 0.0673], ["C", 0.0, 0.1667, 0.0673], ["Si", 0.1667, 0.5, 0.1079], ["Si", 0.3333, 0.8333, 0.1079], ["Si", 0.1667, 1.0, 0.1079], ["Si", 0.3333, 0.3333, 0.1079], ["Si", 0.5, 0.6667, 0.1079], ["Si", 0.5, 0.1667, 0.1079], ["Si", 0.6667, 0.5, 0.1079], ["Si", 0.8333, 0.8333, 0.1079], ["Si", 0.6667, 1.0, 0.1079], ["Si", 0.8333, 0.3333, 0.1079], ["Si", 0.0, 0.6667, 0.1079], ["Si", 0.0, 0.1667, 0.1079], ["C", 0.1667, 0.6667, 0.1214], ["C", 0.3333, 0.0, 0.1214], ["C", 0.1667, 0.1667, 0.1214], ["C", 0.3333, 0.5, 0.1214], ["C", 0.5, 0.8333, 0.1214], ["C", 0.5, 0.3333, 0.1214], ["C", 0.6667, 0.6667, 0.1214], ["C", 0.8333, 0.0, 0.1214], ["C", 0.6667, 0.1667, 0.1214], ["C", 0.8333, 0.5, 0.1214], ["C", 0.0, 0.8333, 0.1214], ["C", 0.0, 0.3333, 0.1214], ["Si", 0.1667, 0.6667, 0.1618], ["Si", 0.3333, 0.0, 0.1618], ["Si", 0.1667, 0.1667, 0.1618], ["Si", 0.3333, 0.5, 0.1618], ["Si", 0.5, 0.8333, 0.1618], ["Si", 0.5, 0.3333, 0.1618], ["Si", 0.6667, 0.6667, 0.1618], ["Si", 0.8333, 0.0, 0.1618], ["Si", 0.6667, 0.1667, 0.1618], ["Si", 0.8333, 0.5, 0.1618], ["Si", 0.0, 0.8333, 0.1618], ["Si", 0.0, 0.3333, 0.1618], ["C", 1.0, 0.5, 0.1752], ["C", 0.1667, 0.8333, 0.1752], ["C", 0.0, 0.0, 0.1752], ["C", 0.1667, 0.3333, 0.1752], ["C", 0.3333, 0.6667, 0.1752], ["C", 0.3333, 0.1667, 0.1752], ["C", 0.5, 0.5, 0.1752], ["C", 0.6667, 0.8333, 0.1752], ["C", 0.5, 1.0, 0.1752], ["C", 0.6667, 0.3333, 0.1752], ["C", 0.8333, 0.6667, 0.1752], ["C", 0.8333, 0.1667, 0.1752], ["Si", 1.0, 0.5, 0.2158], ["Si", 0.1667, 0.8333, 0.2158], ["Si", 0.0, 0.0, 0.2158], ["Si", 0.1667, 0.3333, 0.2158], ["Si", 0.3333, 0.6667, 0.2158], ["Si", 0.3333, 0.1667, 0.2158], ["Si", 0.5, 0.5, 0.2158], ["Si", 0.6667, 0.8333, 0.2158], ["Si", 0.5, 1.0, 0.2158], ["Si", 0.6667, 0.3333, 0.2158], ["Si", 0.8333, 0.6667, 0.2158], ["Si", 0.8333, 0.1667, 0.2158], ["C", 0.1667, 0.6667, 0.2293], ["C", 0.3333, 0.0, 0.2293], ["C", 0.1667, 0.1667, 0.2293], ["C", 0.3333, 0.5, 0.2293], ["C", 0.5, 0.8333, 0.2293], ["C", 0.5, 0.3333, 0.2293], ["C", 0.6667, 0.6667, 0.2293], ["C", 0.8333, 0.0, 0.2293], ["C", 0.6667, 0.1667, 0.2293], ["C", 0.8333, 0.5, 0.2293], ["C", 0.0, 0.8333, 0.2293], ["C", 0.0, 0.3333, 0.2293], ["H", 0.1667, 0.6667, 0.2522], ["H", 0.3333, 0.0, 0.2522], ["H", 0.1667, 0.1667, 0.2522], ["H", 0.3333, 0.5, 0.2522], ["H", 0.5, 0.8333, 0.2522], ["H", 0.5, 0.3333, 0.2522], ["H", 0.6667, 0.6667, 0.2522], ["H", 0.8333, 0.0, 0.2522], ["H", 0.6667, 0.1667, 0.2522], ["H", 0.8333, 0.5, 0.2522], ["H", 0.0, 0.8333, 0.2522], ["H", 0.0, 0.3333, 0.2522], ["O", 0.7421, 0.8118, 0.7282], ["Sm", 0.8984, 0.259, 0.8492], ["Lu", 0.8563, 0.4697, 0.8027], ["O", 0.6534, 0.3131, 0.9643], ["Sm", 0.9741, 0.8479, 0.7114], ["O", 0.655, 0.8361, 0.6235], ["O", 0.9204, 0.2057, 0.7254], ["O", 0.7459, 0.5572, 0.8903], ["N", 0.4704, 0.8116, 0.7064], ["Sm", 0.7393, 0.5154, 0.9392], ["N", 0.655, 0.3875, 0.7761], ["O", 0.2928, 0.5133, 0.9145], ["N", 0.6836, 0.3407, 0.6274], ["O", 0.6143, 0.4982, 0.722], ["Sm", 0.5296, 0.9267, 0.8714], ["Sm", 0.3349, 0.3406, 0.9365], ["O", 0.2152, 0.9908, 0.8149], ["Sm", 0.2856, 0.4889, 0.6477], ["O", 0.9126, 0.8191, 0.8572], ["O", 0.7296, 0.0395, 0.6736], ["O", 0.8443, 0.1439, 0.6214], ["Lu", 0.9635, 0.8545, 0.8139], ["O", 0.1283, 0.3101, 0.8532], ["Lu", 0.753, 0.6616, 0.7576], ["Sm", 0.7408, 0.3923, 0.7232], ["O", 0.9966, 0.4994, 0.624], ["O", 0.6612, 0.8461, 0.966], ["O", 0.0176, 0.6802, 0.8173], ["O", 0.9107, 0.6082, 0.7355], ["Lu", 0.5316, 0.499, 0.8124], ["O", 0.5038, 0.5857, 0.7679], ["Sm", 0.64, 0.8733, 0.8044], ["O", 0.0292, 0.0021, 0.6209], ["O", 0.0496, 0.7631, 0.9101], ["O", 0.42, 0.4531, 0.679], ["Sm", 0.1749, 0.6878, 0.9352], ["Lu", 0.1802, 0.0634, 0.7723], ["O", 0.616, 0.1429, 0.7279], ["O", 0.9937, 0.8718, 0.761], ["N", 0.6031, 0.1249, 0.8991], ["O", 0.0282, 0.0853, 0.8029], ["Lu", 0.5628, 0.116, 0.7723], ["Lu", 0.4821, 0.1478, 0.9383], ["N", 0.2842, 0.7584, 0.8598], ["Lu", 0.4995, 0.3296, 0.6491], ["O", 0.7434, 0.7193, 0.8014], ["Lu", 0.1072, 0.2537, 0.7037], ["Sm", 0.6854, 0.015, 0.9349], ["O", 0.3382, 0.6791, 0.9654], ["O", 0.0234, 0.4616, 0.8875], ["O", 0.4043, 0.1353, 0.6779], ["Sm", 0.9803, 0.645, 0.8703], ["Sm", 0.8411, 0.2992, 0.6504], ["O", 0.3481, 0.6874, 0.6238], ["Lu", 0.398, 0.7017, 0.7513], ["Lu", 0.6994, 0.7206, 0.8728], ["N", 0.8478, 0.7154, 0.9627], ["Sm", 0.9755, 0.2119, 0.7718], ["N", 0.4367, 0.8661, 0.7859], ["Lu", 0.2543, 0.8119, 0.8169], ["Lu", 0.6031, 0.6522, 0.6952], ["O", 0.7998, 0.4047, 0.8456], ["Sm", 0.0384, 0.8966, 0.9432], ["Sm", 0.3793, 0.9858, 0.7106], ["O", 0.3357, 0.3089, 0.7953], ["O", 0.8298, 0.684, 0.6206], ["Sm", 0.2348, 0.2013, 0.8342], ["N", 0.52, 0.5046, 0.9613], ["O", 0.7115, 0.0275, 0.8395], ["O", 0.8677, 0.4667, 0.6833], ["N", 0.9935, 0.5079, 0.9595], ["N", 0.1804, 0.8434, 0.9636], ["Sm", 0.2004, 0.0047, 0.6524], ["O", 0.7374, 0.0508, 0.7715], ["O", 0.527, 0.6588, 0.8411], ["Sm", 0.8565, 0.9585, 0.649], ["O", 0.1848, 0.5553, 0.7456], ["O", 0.4902, 0.0096, 0.6223], ["O", 0.153, 0.3174, 0.6215], ["O", 0.5061, 0.3282, 0.9138], ["Sm", 0.5122, 0.8798, 0.6515], ["Sm", 0.4285, 0.3583, 0.7513], ["N", 0.8614, 0.1673, 0.9608], ["N", 0.1462, 0.8185, 0.6894], ["O", 0.5154, 0.0017, 0.9645], ["O", 0.8136, 0.7481, 0.6755], ["O", 0.0478, 0.0507, 0.6831], ["N", 0.3007, 0.1498, 0.9609], ["O", 0.1165, 0.4307, 0.681], ["O", 0.3363, 0.1759, 0.6217], ["O", 0.1449, 0.8187, 0.6235], ["O", 0.1815, 0.2286, 0.7444], ["Lu", 0.6125, 0.3278, 0.8758], ["O", 0.4642, 0.3419, 0.8476], ["Sm", 0.5024, 0.6767, 0.9386], ["Sm", 0.2543, 0.5384, 0.8703], ["Sm", 0.014, 0.3509, 0.9351], ["O", 0.1693, 0.3417, 0.9648], ["O", 0.3718, 0.1052, 0.7505], ["Sm", 0.0913, 0.5924, 0.7087], ["Lu", 0.9492, 0.6489, 0.6496], ["Lu", 0.711, 0.0054, 0.7199], ["N", 0.6215, 0.8267, 0.9014], ["O", 0.9396, 0.3321, 0.8045], ["O", 0.4829, 0.4921, 0.6229]]}, "structure_after_r2scan": {"lattice_angstrom": [[9.228, 5.328, 0.0], [-9.228, 5.328, 0.0], [0.0, 0.0, 46.675]], "sites_fractional": [["Si", 0.0002, 0.5008, 0.5876], ["Si", 0.1625, 0.8302, 0.5871], ["Si", 0.0079, 0.0009, 0.585], ["Si", 0.1608, 0.3288, 0.5869], ["Si", 0.3341, 0.6716, 0.5874], ["Si", 0.3361, 0.1718, 0.5858], ["Si", 0.4988, 0.4981, 0.5888], ["Si", 0.6598, 0.831, 0.5866], ["Si", 0.497, 0.0054, 0.5865], ["Si", 0.6749, 0.3358, 0.5899], ["Si", 0.8321, 0.6717, 0.5873], ["Si", 0.8319, 0.1599, 0.586], ["C", 0.1668, 0.6664, 0.574], ["C", 0.3286, 0.0001, 0.5737], ["C", 0.1695, 0.17, 0.5724], ["C", 0.332, 0.5005, 0.5753], ["C", 0.498, 0.837, 0.5734], ["C", 0.5055, 0.3362, 0.5744], ["C", 0.6622, 0.6653, 0.5744], ["C", 0.8337, 0.9945, 0.5735], ["C", 0.6678, 0.1674, 0.5739], ["C", 0.8352, 0.504, 0.5745], ["C", 1.0, 0.8321, 0.5725], ["C", 0.9968, 0.3322, 0.5737], ["Si", 0.1665, 0.6665, 0.5333], ["Si", 0.332, 0.9997, 0.5332], ["Si", 0.1674, 0.1674, 0.5326], ["Si", 0.3332, 0.5001, 0.5339], ["Si", 0.4995, 0.834, 0.5331], ["Si", 0.5018, 0.3344, 0.5337], ["Si", 0.6656, 0.6659, 0.5335], ["Si", 0.8331, 0.9984, 0.533], ["Si", 0.6669, 0.1673, 0.5335], ["Si", 0.8334, 0.5004, 0.5338], ["Si", 0.0001, 0.8327, 0.5328], ["Si", 0.9992, 0.3334, 0.5333], ["C", 0.1667, 0.5, 0.5198], ["C", 0.3333, 0.8333, 0.5198], ["C", 0.1667, 1.0, 0.5198], ["C", 0.3333, 0.3333, 0.5198], ["C", 0.5, 0.6667, 0.5198], ["C", 0.5, 0.1667, 0.5198], ["C", 0.6667, 0.5, 0.5198], ["C", 0.8333, 0.8333, 0.5198], ["C", 0.6667, 1.0, 0.5198], ["C", 0.8333, 0.3333, 0.5198], ["C", 0.0, 0.6667, 0.5198], ["C", 0.0, 0.1667, 0.5198], ["Si", 0.1667, 0.5, 0.4792], ["Si", 0.3333, 0.8333, 0.4792], ["Si", 0.1667, 1.0, 0.4792], ["Si", 0.3333, 0.3333, 0.4792], ["Si", 0.5, 0.6667, 0.4792], ["Si", 0.5, 0.1667, 0.4792], ["Si", 0.6667, 0.5, 0.4792], ["Si", 0.8333, 0.8333, 0.4792], ["Si", 0.6667, 1.0, 0.4792], ["Si", 0.8333, 0.3333, 0.4792], ["Si", 0.0, 0.6667, 0.4792], ["Si", 0.0, 0.1667, 0.4792], ["C", 0.1667, 0.6667, 0.4657], ["C", 0.3333, 0.0, 0.4657], ["C", 0.1667, 0.1667, 0.4657], ["C", 0.3333, 0.5, 0.4657], ["C", 0.5, 0.8333, 0.4657], ["C", 0.5, 0.3333, 0.4657], ["C", 0.6667, 0.6667, 0.4657], ["C", 0.8333, 0.0, 0.4657], ["C", 0.6667, 0.1667, 0.4657], ["C", 0.8333, 0.5, 0.4657], ["C", 0.0, 0.8333, 0.4657], ["C", 0.0, 0.3333, 0.4657], ["Si", 0.1667, 0.6667, 0.4253], ["Si", 0.3333, 0.0, 0.4253], ["Si", 0.1667, 0.1667, 0.4253], ["Si", 0.3333, 0.5, 0.4253], ["Si", 0.5, 0.8333, 0.4253], ["Si", 0.5, 0.3333, 0.4253], ["Si", 0.6667, 0.6667, 0.4253], ["Si", 0.8333, 0.0, 0.4253], ["Si", 0.6667, 0.1667, 0.4253], ["Si", 0.8333, 0.5, 0.4253], ["Si", 0.0, 0.8333, 0.4253], ["Si", 0.0, 0.3333, 0.4253], ["C", 1.0, 0.5, 0.4119], ["C", 0.1667, 0.8333, 0.4119], ["C", 0.0, 0.0, 0.4119], ["C", 0.1667, 0.3333, 0.4119], ["C", 0.3333, 0.6667, 0.4119], ["C", 0.3333, 0.1667, 0.4119], ["C", 0.5, 0.5, 0.4119], ["C", 0.6667, 0.8333, 0.4119], ["C", 0.5, 1.0, 0.4119], ["C", 0.6667, 0.3333, 0.4119], ["C", 0.8333, 0.6667, 0.4119], ["C", 0.8333, 0.1667, 0.4119], ["Si", 1.0, 0.5, 0.3713], ["Si", 0.1667, 0.8333, 0.3713], ["Si", 0.0, 0.0, 0.3713], ["Si", 0.1667, 0.3333, 0.3713], ["Si", 0.3333, 0.6667, 0.3713], ["Si", 0.3333, 0.1667, 0.3713], ["Si", 0.5, 0.5, 0.3713], ["Si", 0.6667, 0.8333, 0.3713], ["Si", 0.5, 1.0, 0.3713], ["Si", 0.6667, 0.3333, 0.3713], ["Si", 0.8333, 0.6667, 0.3713], ["Si", 0.8333, 0.1667, 0.3713], ["C", 0.1667, 0.6667, 0.3578], ["C", 0.3333, 0.0, 0.3578], ["C", 0.1667, 0.1667, 0.3578], ["C", 0.3333, 0.5, 0.3578], ["C", 0.5, 0.8333, 0.3578], ["C", 0.5, 0.3333, 0.3578], ["C", 0.6667, 0.6667, 0.3578], ["C", 0.8333, 0.0, 0.3578], ["C", 0.6667, 0.1667, 0.3578], ["C", 0.8333, 0.5, 0.3578], ["C", 0.0, 0.8333, 0.3578], ["C", 0.0, 0.3333, 0.3578], ["H", 0.1667, 0.6667, 0.3349], ["H", 0.3333, 0.0, 0.3349], ["H", 0.1667, 0.1667, 0.3349], ["H", 0.3333, 0.5, 0.3349], ["H", 0.5, 0.8333, 0.3349], ["H", 0.5, 0.3333, 0.3349], ["H", 0.6667, 0.6667, 0.3349], ["H", 0.8333, 0.0, 0.3349], ["H", 0.6667, 0.1667, 0.3349], ["H", 0.8333, 0.5, 0.3349], ["H", 0.0, 0.8333, 0.3349], ["H", 0.0, 0.3333, 0.3349], ["Si", 0.9993, 0.5038, 0.9968], ["Si", 0.1763, 0.836, 0.9991], ["Si", 0.0007, 0.0024, 0.0089], ["Si", 0.1659, 0.3376, 0.0005], ["Si", 0.335, 0.6677, 0.0005], ["Si", 0.3282, 0.1614, 0.9983], ["Si", 0.5041, 0.4958, 0.9978], ["Si", 0.6653, 0.8328, 0.0014], ["Si", 0.5029, 0.9992, 0.0], ["Si", 0.6642, 0.3285, 0.9992], ["Si", 0.8338, 0.6774, 0.9988], ["Si", 0.841, 0.1694, 0.9977], ["C", 0.1664, 0.6657, 0.0129], ["C", 0.3375, 0.0016, 0.0135], ["C", 0.1673, 0.1703, 0.0139], ["C", 0.3371, 0.5004, 0.0128], ["C", 0.5002, 0.834, 0.0143], ["C", 0.498, 0.3285, 0.0127], ["C", 0.6654, 0.6666, 0.0136], ["C", 0.8327, 0.0004, 0.0141], ["C", 0.6713, 0.1663, 0.0126], ["C", 0.8315, 0.503, 0.0111], ["C", 0.0061, 0.8367, 0.0136], ["C", 0.0002, 0.3377, 0.0129], ["Si", 0.1665, 0.666, 0.0534], ["Si", 0.3349, 0.0005, 0.0536], ["Si", 0.1677, 0.168, 0.0548], ["Si", 0.3343, 0.5004, 0.0534], ["Si", 0.4993, 0.8331, 0.0542], ["Si", 0.4997, 0.3322, 0.0532], ["Si", 0.6653, 0.6653, 0.0537], ["Si", 0.8324, 0.0003, 0.0549], ["Si", 0.6677, 0.167, 0.0533], ["Si", 0.8325, 0.5001, 0.0527], ["Si", 0.0012, 0.8332, 0.0547], ["Si", 0.9996, 0.335, 0.0533], ["C", 0.1667, 0.5, 0.0673], ["C", 0.3333, 0.8333, 0.0673], ["C", 0.1667, 1.0, 0.0673], ["C", 0.3333, 0.3333, 0.0673], ["C", 0.5, 0.6667, 0.0673], ["C", 0.5, 0.1667, 0.0673], ["C", 0.6667, 0.5, 0.0673], ["C", 0.8333, 0.8333, 0.0673], ["C", 0.6667, 1.0, 0.0673], ["C", 0.8333, 0.3333, 0.0673], ["C", 0.0, 0.6667, 0.0673], ["C", 0.0, 0.1667, 0.0673], ["Si", 0.1667, 0.5, 0.1079], ["Si", 0.3333, 0.8333, 0.1079], ["Si", 0.1667, 1.0, 0.1079], ["Si", 0.3333, 0.3333, 0.1079], ["Si", 0.5, 0.6667, 0.1079], ["Si", 0.5, 0.1667, 0.1079], ["Si", 0.6667, 0.5, 0.1079], ["Si", 0.8333, 0.8333, 0.1079], ["Si", 0.6667, 1.0, 0.1079], ["Si", 0.8333, 0.3333, 0.1079], ["Si", 0.0, 0.6667, 0.1079], ["Si", 0.0, 0.1667, 0.1079], ["C", 0.1667, 0.6667, 0.1214], ["C", 0.3333, 0.0, 0.1214], ["C", 0.1667, 0.1667, 0.1214], ["C", 0.3333, 0.5, 0.1214], ["C", 0.5, 0.8333, 0.1214], ["C", 0.5, 0.3333, 0.1214], ["C", 0.6667, 0.6667, 0.1214], ["C", 0.8333, 0.0, 0.1214], ["C", 0.6667, 0.1667, 0.1214], ["C", 0.8333, 0.5, 0.1214], ["C", 0.0, 0.8333, 0.1214], ["C", 0.0, 0.3333, 0.1214], ["Si", 0.1667, 0.6667, 0.1618], ["Si", 0.3333, 0.0, 0.1618], ["Si", 0.1667, 0.1667, 0.1618], ["Si", 0.3333, 0.5, 0.1618], ["Si", 0.5, 0.8333, 0.1618], ["Si", 0.5, 0.3333, 0.1618], ["Si", 0.6667, 0.6667, 0.1618], ["Si", 0.8333, 0.0, 0.1618], ["Si", 0.6667, 0.1667, 0.1618], ["Si", 0.8333, 0.5, 0.1618], ["Si", 0.0, 0.8333, 0.1618], ["Si", 0.0, 0.3333, 0.1618], ["C", 1.0, 0.5, 0.1752], ["C", 0.1667, 0.8333, 0.1752], ["C", 0.0, 0.0, 0.1752], ["C", 0.1667, 0.3333, 0.1752], ["C", 0.3333, 0.6667, 0.1752], ["C", 0.3333, 0.1667, 0.1752], ["C", 0.5, 0.5, 0.1752], ["C", 0.6667, 0.8333, 0.1752], ["C", 0.5, 1.0, 0.1752], ["C", 0.6667, 0.3333, 0.1752], ["C", 0.8333, 0.6667, 0.1752], ["C", 0.8333, 0.1667, 0.1752], ["Si", 1.0, 0.5, 0.2158], ["Si", 0.1667, 0.8333, 0.2158], ["Si", 0.0, 0.0, 0.2158], ["Si", 0.1667, 0.3333, 0.2158], ["Si", 0.3333, 0.6667, 0.2158], ["Si", 0.3333, 0.1667, 0.2158], ["Si", 0.5, 0.5, 0.2158], ["Si", 0.6667, 0.8333, 0.2158], ["Si", 0.5, 1.0, 0.2158], ["Si", 0.6667, 0.3333, 0.2158], ["Si", 0.8333, 0.6667, 0.2158], ["Si", 0.8333, 0.1667, 0.2158], ["C", 0.1667, 0.6667, 0.2293], ["C", 0.3333, 0.0, 0.2293], ["C", 0.1667, 0.1667, 0.2293], ["C", 0.3333, 0.5, 0.2293], ["C", 0.5, 0.8333, 0.2293], ["C", 0.5, 0.3333, 0.2293], ["C", 0.6667, 0.6667, 0.2293], ["C", 0.8333, 0.0, 0.2293], ["C", 0.6667, 0.1667, 0.2293], ["C", 0.8333, 0.5, 0.2293], ["C", 0.0, 0.8333, 0.2293], ["C", 0.0, 0.3333, 0.2293], ["H", 0.1667, 0.6667, 0.2522], ["H", 0.3333, 0.0, 0.2522], ["H", 0.1667, 0.1667, 0.2522], ["H", 0.3333, 0.5, 0.2522], ["H", 0.5, 0.8333, 0.2522], ["H", 0.5, 0.3333, 0.2522], ["H", 0.6667, 0.6667, 0.2522], ["H", 0.8333, 0.0, 0.2522], ["H", 0.6667, 0.1667, 0.2522], ["H", 0.8333, 0.5, 0.2522], ["H", 0.0, 0.8333, 0.2522], ["H", 0.0, 0.3333, 0.2522], ["O", 0.7265, 0.8093, 0.7337], ["Sm", 0.8896, 0.253, 0.8502], ["Lu", 0.8506, 0.4599, 0.7979], ["O", 0.6557, 0.3133, 0.9636], ["Sm", 0.97, 0.8806, 0.7108], ["O", 0.6415, 0.8296, 0.6221], ["O", 0.9125, 0.2243, 0.7225], ["O", 0.7181, 0.5368, 0.8899], ["N", 0.4486, 0.781, 0.7074], ["Sm", 0.7852, 0.5273, 0.938], ["N", 0.6253, 0.3558, 0.7748], ["O", 0.2816, 0.5155, 0.9147], ["N", 0.6933, 0.3408, 0.6267], ["O", 0.6284, 0.4971, 0.7197], ["Sm", 0.5235, 0.9255, 0.8694], ["Sm", 0.3221, 0.3293, 0.9352], ["O", 0.2024, 0.9661, 0.8131], ["Sm", 0.2902, 0.4882, 0.6479], ["O", 0.9001, 0.8043, 0.8557], ["O", 0.7244, 0.0382, 0.6749], ["O", 0.8336, 0.1377, 0.6206], ["Lu", 0.9505, 0.8304, 0.813], ["O", 0.1197, 0.289, 0.8553], ["Lu", 0.7521, 0.642, 0.7569], ["Sm", 0.7345, 0.3617, 0.7235], ["O", 0.004, 0.5041, 0.6233], ["O", 0.6626, 0.8438, 0.9667], ["O", 0.0119, 0.6648, 0.8148], ["O", 0.9053, 0.5482, 0.7474], ["Lu", 0.5139, 0.4572, 0.808], ["O", 0.4976, 0.5636, 0.7636], ["Sm", 0.6622, 0.8828, 0.7982], ["O", 0.0343, 0.0066, 0.6196], ["O", 0.0125, 0.727, 0.9122], ["O", 0.3667, 0.4222, 0.6916], ["Sm", 0.1883, 0.69, 0.9325], ["Lu", 0.1614, 0.0398, 0.7718], ["O", 0.5939, 0.1163, 0.7288], ["O", 0.9811, 0.8386, 0.7598], ["N", 0.619, 0.1319, 0.8973], ["O", 0.0006, 0.0549, 0.8006], ["Lu", 0.5453, 0.1069, 0.7733], ["Lu", 0.4816, 0.1506, 0.9387], ["N", 0.2627, 0.7432, 0.8589], ["Lu", 0.5165, 0.3225, 0.6483], ["O", 0.7297, 0.6842, 0.801], ["Lu", 0.1191, 0.2737, 0.7022], ["Sm", 0.6839, 0.0119, 0.9344], ["O", 0.3425, 0.6766, 0.9656], ["O", 0.0042, 0.4411, 0.8862], ["O", 0.4189, 0.128, 0.6774], ["Sm", 0.9732, 0.6254, 0.8676], ["Sm", 0.8594, 0.3, 0.6521], ["O", 0.3426, 0.6853, 0.6231], ["Lu", 0.3834, 0.6711, 0.7518], ["Lu", 0.6817, 0.6959, 0.8695], ["N", 0.8464, 0.7191, 0.9634], ["Sm", 0.9987, 0.2365, 0.7699], ["N", 0.4316, 0.8463, 0.7841], ["Lu", 0.2442, 0.7916, 0.8152], ["Lu", 0.5837, 0.6532, 0.7009], ["O", 0.7905, 0.4038, 0.8427], ["Sm", 0.0391, 0.9, 0.9428], ["Sm", 0.3644, 0.9618, 0.7113], ["O", 0.2998, 0.2858, 0.7911], ["O", 0.8366, 0.6942, 0.6221], ["Sm", 0.2201, 0.1742, 0.8346], ["N", 0.5169, 0.4885, 0.9608], ["O", 0.6986, 0.0177, 0.8361], ["O", 0.8658, 0.4786, 0.6839], ["N", 0.9961, 0.5091, 0.9593], ["N", 0.1825, 0.8405, 0.963], ["Sm", 0.2018, 0.0096, 0.651], ["O", 0.743, 0.0737, 0.7699], ["O", 0.4903, 0.5881, 0.8426], ["Sm", 0.8472, 0.9501, 0.6467], ["O", 0.1779, 0.4901, 0.744], ["O", 0.4832, 0.0139, 0.6213], ["O", 0.1464, 0.3155, 0.6217], ["O", 0.4429, 0.267, 0.9057], ["Sm", 0.5046, 0.8818, 0.6514], ["Sm", 0.4087, 0.3356, 0.7439], ["N", 0.8596, 0.163, 0.9616], ["N", 0.1218, 0.8088, 0.689], ["O", 0.5105, 0.9992, 0.9644], ["O", 0.7849, 0.7638, 0.6793], ["O", 0.0521, 0.0706, 0.68], ["N", 0.3023, 0.1465, 0.9622], ["O", 0.0964, 0.4307, 0.6775], ["O", 0.3458, 0.1855, 0.6211], ["O", 0.1479, 0.8175, 0.6227], ["O", 0.1479, 0.1736, 0.7392], ["Lu", 0.5997, 0.3139, 0.8737], ["O", 0.4591, 0.2921, 0.8397], ["Sm", 0.5112, 0.6695, 0.9383], ["Sm", 0.2669, 0.5287, 0.8677], ["Sm", 0.0108, 0.3454, 0.9335], ["O", 0.1632, 0.3361, 0.9657], ["O", 0.354, 0.082, 0.7507], ["Sm", 0.0799, 0.5793, 0.711], ["Lu", 0.9616, 0.6491, 0.6489], ["Lu", 0.7136, 0.011, 0.7212], ["N", 0.6147, 0.8145, 0.8972], ["O", 0.9539, 0.344, 0.8051], ["O", 0.4889, 0.4873, 0.6247]]}, "definitions": "The barrier for holes is the channel's valence edge less the insulator's, and that for electrons is the insulator's conduction edge less the channel's. By our own rule, the glass's valence edge passes over one filled level for every 20 anions, which in oxides usually puts it 0.2 to 0.7 eV under the highest, and with nitrogen can put it further. Its conduction edge passes over up to as many empty levels that are spread over fewer than ten atoms.", "run_times": ["r²SCAN and HSE06 on the channel's crystal in our DFT code (8 atoms): 8 s on 16 vCPUs (Intel Xeon).", "melt, quench and vibrations of the glass with PET-MAD, 6 runs (99 atoms): 1,732 to 2,058 s each on 4 vCPUs (AMD EPYC).", "r²SCAN relaxation of the glass in our DFT code, 6 runs (99 atoms): 402 to 1,537 s each on 16 vCPUs (Intel Xeon).", "levels of the glass in our DFT code, once with HSE06 and twice with dielectric-dependent PBE0, 6 runs (99 atoms): 718 to 1,061 s each on 16 vCPUs (Intel Xeon).", "melt and quench of the insulator on the channel with PET-MAD, 10 runs (273 atoms): 756 to 3,607 s each on 16 vCPUs (AMD EPYC, Intel Xeon).", "r²SCAN relaxation of the stack in our DFT code, 10 runs (369 atoms): 290 to 799 s each on 16 vCPUs (Intel Xeon)."]}